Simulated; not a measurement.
{"formula": "BeHI", "space_group": "Cmc2_1", "property": "relaxed structure and formation energy", "method": {"name": "r²SCAN+rVV10", "program": "our DFT code", "known_error": "On layered crystals in our tests, it missed measured formation enthalpies by 0.08 eV per atom and volumes by 1.9% on average. Its competing phases and elements may have used any of our builds. Put on one zero, their energies agreed within 0.13 meV per atom in nine of ten, but about one magnetic run in fifty ended in another state."}, "notes": ["A learned potential took the relaxation's first steps, and DFT finished it. No distortion of lower symmetry was looked for, except any that an order of spins or orbitals brings, so the crystal may be unstable against one.", "The values with spin–orbit coupling rest on a further run, with no atom moved. All the others leave it out. In our tests on six compounds, our DFT code and VASP differed by 0.01 eV per atom on average in the coupling's effect on the formation energy.", "The hull is built from a list of measured and predicted phases of these elements, in the same method. Most of those were relaxed by a learned potential and then loosely by DFT, which in a few left the potential's cell as it was.", "The formation energy leaves out zero-point energy, which matters with so much hydrogen.", "The formation energy is relative to hcp Be, H₂ molecules and solid I₂.", "Our list of phases has no other structure of this formula, so none was compared.", "The gap in r²SCAN+rVV10 is typically 20 to 30% too narrow, by our tests."], "values": {"formation_energy_eV_per_atom": -0.385, "energy_above_hull_meV_per_atom": 0, "cohesive_energy_eV_per_atom": 2.94, "band_gap_eV": 4.33, "gap_is_direct": false, "least_direct_gap_eV": 4.62, "density_g_per_cm3": 3.8, "volume_Å3_per_atom": 19.93, "magnetic_order": "none", "formation_energy_with_spin_orbit_eV_per_atom": -0.375, "band_gap_with_spin_orbit_eV": 4.23, "least_direct_gap_with_spin_orbit_eV": 4.4, "dimensions_of_bonding": 2, "is_polar": true, "nearest_neighbours_Å": {"Be–H": 1.42, "Be–I": 2.41}, "neighbours": {"Be": "2 H at 1.42 and 1.43 Å (112° apart) and 2 I at 2.41 Å (I–Be–I 106°) [BeH₂I₂ tetrahedron, angles 106 to 113°]", "H": "2 Be at 1.42 and 1.43 Å (128° apart)", "I": "2 Be at 2.41 Å (106° apart)"}, "shortest_distances_of_other_pairs_Å": {"Be–Be": 2.56}, "lowest_mixture_of_other_formulas": [{"formula": "BeH2", "space_group": "Ibam", "share_of_atoms": 0.5, "formation_energy_eV_per_atom": -0.096, "structure_is_from": "the Materials Project"}, {"formula": "BeI2", "space_group": "I4_1/acd", "share_of_atoms": 0.5, "formation_energy_eV_per_atom": -0.65, "structure_is_from": "the Materials Project"}], "energy_above_that_mixture_meV_per_atom": -12}, "structure": {"cell": {"a": 3.854, "b": 14.629, "c": 4.241}, "sites": [["Be", "4a", 0, 0.0489, 0], ["H", "4a", 0, 0.0352, 0.3334], ["I", "4a", 0, 0.3576, 0.3825]], "relaxed_in": "r²SCAN+rVV10", "before_relaxation": {"source": "a guess, made by putting other elements into another crystal's structure, and relaxing or resizing it with learned potentials", "space_group": "Cmc2_1", "cell": {"a": 3.834, "b": 15.373, "c": 4.299}, "sites": [["Be", "4a", 0, 0.0478, 0], ["H", "4a", 0, 0.0318, 0.3289], ["I", "4a", 0, 0.3631, 0.3926]]}}, "notes_on_the_results": {"notes": ["Through its 2 H and 2 I, Be shares corners with 4 Be (Be–H/I–Be 106 to 128°).", "The strongest bonds, judged by their lengths, form layers, and the shortest contact between those is I–I at 4.26 Å.", "The relaxed crystal is itself among the listed phases, one built by analogy with a form of BeHCl.", "No moments survive from a start with parallel spins.", "The band gap is indirect, from a point near k = (0.44, 0, 0) to a point near k = (0, 1, 0.06). The least direct gap lies at a point near k = (0, 0.89, 0.08). Here k is in the reciprocal axes of the conventional cell."]}, "run_times": {"relaxation_and_ground_state": ["The learned potential PET-MAD, first guess at the structure, which DFT may not use (6 atoms): 14 s on 4 vCPUs (Intel Xeon).", "Our DFT code, r²SCAN+rVV10 single point, 2 runs (6 atoms): 5 s (75 k-points) and 7 s (72 k-points, spin-polarised) on 4 vCPUs (AMD EPYC).", "Our DFT code, r²SCAN+rVV10 relaxation (6 atoms, 72 k-points, 7 steps): 11 s on 4 vCPUs (AMD EPYC).", "Our DFT code, r²SCAN+rVV10 relaxation (6 atoms, 336 k-points, 4 steps): 7 s on 16 vCPUs (Intel Xeon).", "Our DFT code, r²SCAN+rVV10 single point with band energies, 5 runs (6 atoms, 72 k-points): from 5 s (bands at 7 k-points) to 11 s (bands at 119 k-points) on 4 vCPUs (AMD EPYC), summing to 34 s.", "Our DFT code, r²SCAN+rVV10+SOC single point with band energies (6 atoms, 75 k-points, bands at 13 k-points): 8 s on 4 vCPUs (AMD EPYC).", "Together these used 7.1 vCPU-minutes."]}}